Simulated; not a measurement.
{"formula": "Ca2AuGa5", "space_group": "Cmcm", "property": "optical response and colour of a metal", "method": {"name": "r²SCAN", "program": "dft", "known_error": "In our tests on 21 metals, its reflectance near 633 nm missed the measured one by 4 percentage points in the median, but by 19 to 28 in copper, TiN and AuAl₂, and in an earlier test by 38 in VN."}, "notes": ["The spectrum is that of independent particles, without local fields or spin–orbit coupling. The free electrons' damping isn't calculated, but taken as 0.1 eV. The transitions between bands are smeared by 0.1 eV, and their lifetimes, which would smooth peaks and dips, are left out.", "A reflectance is a flat surface's at normal incidence, and the colour is that of its mirror reflection in daylight. They and ε are means over polarisations. The film is free-standing and has that mean ε, and the sunlight is AM1.5G. The sphere is far smaller than the wavelength, and a value for a range is a mean over photon energy. The dip is the lowest clear local minimum from 390 to 750 nm, and its place is only rough.", "The lowest plasmon is taken as the first energy at which ε₁ rises through zero with an ε₂ under 2, or under 5 if that zero is sharp. The strongest peak of energy loss can lie far higher. Over 8 eV ε₁ often grazes zero, so the plasmon can be many eV wide, and another zero could have counted. Its energy hasn't been tested against measurement."], "values": {"unscreened_plasma_energy_of_free_electrons_eV": 3.85, "least_unscreened_plasma_energy_over_polarisations_eV": 2.9, "polarisation_of_plasmon_and_onset": "along a", "lowest_plasmon_eV": 12.72, "interband_onset_eV": null, "reflectance_percent": {"450 nm": 60, "550 nm": 60, "633 nm": 63, "650 nm": 64}, "permittivity_at_633_nm": {"ε1": -6.3, "ε2": 27}, "dip_in_reflectance": {"wavelength_nm": 480, "reflectance_percent": 59}, "interband_ε2": {"0.5 eV": 50, "0.75 eV": 53, "1 eV": 53, "1.25 eV": 34, "1.5 eV": 32, "2 eV": 26, "3 eV": 17, "5 eV": 4.8}, "plasmonic_quality_−ε1/ε2_at_633_nm": 0.24, "colour_CIELAB": {"L*": 82, "a*": 2, "b*": 0, "C*": 2}, "sunlight_absorbed_by_an_opaque_piece_percent": 37, "daylight_through_a_10_nm_film_percent": 18, "width_of_hyperbolic_range_eV": 0.0, "absorption_of_a_small_sphere_in_water_um2_per_um3": {"400 to 700 nm": 12, "700 to 1350 nm": 4.0}, "mean_interband_ε2_from_800_to_2500_nm": 44}, "structure": {"cell": {"a": 4.256, "b": 16.736, "c": 9.138}, "sites": [["Ca", "4a", 0, 0, 0], ["Ca", "4c", 0, 0.1956, 0.25], ["Au", "4c", 0, 0.5538, 0.25], ["Ga", "4c", 0, 0.4033, 0.25], ["Ga", "8f", 0, 0.1921, 0.6069], ["Ga", "8f", 0, 0.3525, 0.5253]], "relaxed_in": "r²SCAN", "starting_structure": "a calculated one from the Alexandria database"}, "ground_state": {"method": "r²SCAN", "program": "dft", "energy_above_hull_meV_per_atom": 29, "magnetic_order": "none"}, "notes_on_the_results": {"notes": ["The free electrons' plasma energy is 3.85 eV (4.7 along a, 2.9 along b and 3.8 along c). The plasmon is given for light polarised along a, where the crystal conducts best. That polarisation's ε₁ first rises through zero at 1.08 eV, but with an ε₂ of 19 that is too damped to count as a plasmon. The lowest zero that is sharp, or has little loss, is the plasmon at 12.72 eV.", "For light polarised along a, the ε₂ of the transitions between bands is already over 1 at 0.3 eV, the lowest energy that is looked at, so no onset is given. A clear window, in which it stays under 1 just above the plasmon, is looked for only where the plasmon lies under 5 eV.", "At 633 nm, depending on the polarisation, it reflects 62% along a, 65% along b and 62% along c, a contrast of 3 points.", "The absorption of a small sphere of it in water has no strong, clear peak between 0.5 and 5 eV, but rises to 104 μm² per μm³ by 5 eV. The sphere's plasmon needs ε₁ near −3.5 and a small ε₂.", "From 1.08 eV to 1.87 eV, ε₁ is negative for one polarisation and positive for another, and that is the widest of several such stretches. But to count as hyperbolic it has to be larger in size than ε₂ in both, and no such range is 0.05 eV wide. Within that stretch it comes nearest at 1.24 eV, where ε is 8.1 + 19i along a, −15 + 45i along b and −11 + 40i along c."]}, "run_times": {"this_property": ["r²SCAN single point with independent-particle optics (16 atoms, 192 k-points, 96-point k-mesh for the optics, 219 bands, k·p interpolation between the k-points): 70 s on 16 vCPUs (AMD EPYC)."]}}